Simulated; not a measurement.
{"material": "amorphous Zr₀.₈Al₀.₂O₁.₉ on Ge", "family": "amorphous insulators on silicon, germanium and other cubic channels", "design": {"channel": "Ge", "host": "Zr", "guest": "Al", "share": 0.2, "nitrogen": 0}, "what": "one cell of amorphous Zr₀.₈Al₀.₂O₁.₉", "formula": "Al8Zr32O76", "method": "Quenched from the melt with the learned potential PET-MAD, which also gave the vibrations, and relaxed with its cell in r²SCAN (our DFT code). The gap with vibrations is from one snapshot, so its difference from the gap at rest is noisy. A gap is at Γ. It passes over one filled level for every 20 anions, and up to as many empty ones that are spread over fewer than ten atoms. The optical permittivity is from r²SCAN in VASP.", "check_against_measurements": {"summary": "This method failed its check, against internal photoemission from one group on 12 channels and photoemission from seven groups on silicon. Between channels, a change in the insulator's conduction edge over the channel's valence edge was 0.68 eV off (root mean square), where 0.5 was allowed and predicting no change gives 0.70. A change of insulator was 0.69 eV off for electrons, against 0.64, and 0.87 for holes, against 0.92. Without silica, both were about twice as far off as predicting no change. Against internal photoemission, the conduction edges of insulators other than silica lay 0.5 eV too low on silicon, on average, and 0.5 eV too high on germanium. Barriers for holes were 0.7 eV too high on average, and Al₂O₃'s and HfO₂'s on silicon 0.9 to 2.3 eV too high. Nine of the alloy channels weren't compared, SiGe among them. The channel's gap, which the barrier for electrons subtracts, is unchecked, as are the density, the permittivity and the bonds.", "properties": {}}, "caveats": ["By our own rule, a cell is partly crystallised if its cations' strongest Bragg peak is over half a perfect crystal's. Glassy ones have 0.15 to 0.4 of it, and some lie between.", "The hybrid's gaps of these glasses can miss those of real films by about 2 eV either way. Silica's is 9.9 eV against a measured 8.9 (Afanas'ev and Stesmans, 2000)."], "quench_ps": 14.1, "partly_crystallised": false, "density_g_cm3": 4.764, "optical_permittivity_zz": 4.168, "gap_ev": {"r2scan": 4.277, "hse06": 5.373, "dielectric_dependent_pbe0": 6.045, "dielectric_dependent_pbe0_with_vibrations": 5.854}, "cations": {"Al": {"anions_around": 4.25, "median_bond_angstrom": 1.773}, "Zr": {"anions_around": 6.312, "median_bond_angstrom": 2.114}}, "largest_force_left_ev_angstrom": 0.057, "structure_from_learned_potential": {"lattice_angstrom": [[11.509, 0.0, 0.0], [0.0, 11.509, 0.0], [0.0, 0.0, 11.509]], "sites_fractional": [["O", 0.4671, 0.701, 0.6339], ["O", 0.2228, 0.3531, 0.8085], ["O", 0.0807, 0.6583, 0.9768], ["O", 0.6976, 0.8426, 0.403], ["O", 0.9851, 0.9867, 0.3929], ["O", 0.3718, 0.4984, 0.676], ["O", 0.7504, 0.6331, 0.5008], ["Zr", 0.555, 0.3065, 0.4559], ["O", 0.8617, 0.382, 0.6086], ["O", 0.517, 0.7351, 0.8707], ["O", 0.9335, 0.0781, 0.9582], ["O", 0.7928, 0.0473, 0.467], ["O", 0.2685, 0.0888, 0.7583], ["O", 0.5703, 0.6096, 0.0491], ["Zr", 0.9196, 0.6732, 0.0954], ["O", 0.4882, 0.8175, 0.1193], ["Zr", 0.6036, 0.8797, 0.803], ["Zr", 0.8138, 0.9545, 0.3175], ["O", 0.8808, 0.0491, 0.1754], ["O", 0.0945, 0.8968, 0.8703], ["O", 0.9984, 0.4717, 0.8229], ["Zr", 0.1813, 0.5628, 0.1537], ["Zr", 0.0416, 0.118, 0.107], ["Zr", 0.6327, 0.7513, 0.5584], ["Zr", 0.5646, 0.807, 0.2882], ["O", 0.2109, 0.1364, 0.337], ["Zr", 0.2509, 0.2813, 0.991], ["O", 0.9266, 0.8415, 0.017], ["O", 0.6771, 0.9412, 0.1841], ["Al", 0.7608, 0.3124, 0.0037], ["Zr", 0.3965, 0.4153, 0.2639], ["Zr", 0.2776, 0.497, 0.536], ["O", 0.4022, 0.2502, 0.9], ["O", 0.3471, 0.3003, 0.1416], ["O", 0.4844, 0.7901, 0.4414], ["O", 0.4185, 0.4425, 0.4446], ["Al", 0.5282, 0.9659, 0.1162], ["O", 0.9683, 0.2346, 0.4545], ["O", 0.2052, 0.4384, 0.3079], ["O", 0.3705, 0.2473, 0.6391], ["Zr", 0.7861, 0.9949, 0.0297], ["O", 0.5721, 0.405, 0.2665], ["Al", 0.8616, 0.3442, 0.4605], ["O", 0.1755, 0.3477, 0.5368], ["O", 0.8179, 0.5888, 0.2213], ["Al", 0.6888, 0.0601, 0.5752], ["O", 0.4541, 0.9844, 0.2578], ["O", 0.3088, 0.6419, 0.8648], ["O", 0.5822, 0.3569, 0.6281], ["Zr", 0.6602, 0.5915, 0.891], ["Zr", 0.9025, 0.533, 0.7005], ["Zr", 0.1849, 0.2332, 0.6819], ["Al", 0.4264, 0.6256, 0.7642], ["O", 0.7732, 0.9225, 0.8565], ["O", 0.5993, 0.6474, 0.2695], ["O", 0.4327, 0.2363, 0.3414], ["O", 0.0188, 0.1874, 0.7263], ["Zr", 0.7361, 0.312, 0.7163], ["O", 0.2473, 0.6656, 0.4936], ["O", 0.1326, 0.1035, 0.5519], ["Zr", 0.256, 0.9205, 0.7994], ["Zr", 0.4154, 0.6925, 0.025], ["O", 0.5632, 0.1377, 0.5356], ["O", 0.2618, 0.7192, 0.1089], ["O", 0.0112, 0.5069, 0.1348], ["O", 0.7462, 0.492, 0.7665], ["Zr", 0.8811, 0.6291, 0.3935], ["Al", 0.9362, 0.3964, 0.2057], ["O", 0.1572, 0.5646, 0.6765], ["O", 0.2005, 0.8249, 0.6593], ["O", 0.8089, 0.3538, 0.1422], ["O", 0.1019, 0.9477, 0.1551], ["O", 0.0748, 0.24, 0.9695], ["Zr", 0.6648, 0.5117, 0.1664], ["O", 0.9497, 0.9458, 0.6722], ["Al", 0.9651, 0.2027, 0.8685], ["O", 0.6067, 0.2863, 0.8356], ["Zr", 0.4316, 0.0814, 0.6454], ["O", 0.3021, 0.8717, 0.9566], ["O", 0.9627, 0.7069, 0.7284], ["Zr", 0.0667, 0.8537, 0.3094], ["O", 0.6858, 0.7312, 0.7314], ["O", 0.7078, 0.1636, 0.0166], ["O", 0.22, 0.1312, 0.0926], ["O", 0.7846, 0.1482, 0.6595], ["O", 0.3515, 0.0, 0.5147], ["Zr", 0.9487, 0.081, 0.5657], ["O", 0.72, 0.3055, 0.4297], ["O", 0.2092, 0.882, 0.4084], ["Zr", 0.0878, 0.7025, 0.5912], ["O", 0.0054, 0.7495, 0.4426], ["Zr", 0.5505, 0.1472, 0.9314], ["O", 0.9245, 0.4397, 0.3562], ["O", 0.3694, 0.5483, 0.1589], ["O", 0.5495, 0.0622, 0.778], ["O", 0.84, 0.2887, 0.8721], ["O", 0.6769, 0.4389, 0.9956], ["Zr", 0.1174, 0.2845, 0.3749], ["Zr", 0.4552, 0.3603, 0.7611], ["Zr", 0.9307, 0.8542, 0.8189], ["Zr", 0.1566, 0.532, 0.856], ["O", 0.8071, 0.6466, 0.9688], ["Al", 0.2158, 0.0294, 0.4495], ["O", 0.9741, 0.5666, 0.5386], ["O", 0.5087, 0.5125, 0.8324], ["O", 0.4112, 0.9032, 0.7088], ["O", 0.2107, 0.4547, 0.0127], ["O", 0.6385, 0.922, 0.6238], ["O", 0.8868, 0.8016, 0.2649], ["Zr", 0.3616, 0.1301, 0.2223], ["Zr", 0.3468, 0.8142, 0.5444], ["O", 0.6006, 0.9652, 0.9733], ["O", 0.0762, 0.7103, 0.2005], ["Zr", 0.1417, 0.8235, 0.0318], ["O", 0.4633, 0.1015, 0.0761], ["O", 0.0311, 0.2682, 0.2152]]}, "structure_after_r2scan": {"lattice_angstrom": [[11.647, 0.141, -0.102], [0.141, 11.453, 0.015], [-0.102, 0.015, 11.371]], "sites_fractional": [["O", 0.468, 0.6956, 0.6337], ["O", 0.212, 0.3521, 0.8074], ["O", 0.0861, 0.6564, 0.9791], ["O", 0.7241, 0.8064, 0.4024], ["O", 0.9846, 0.993, 0.389], ["O", 0.3709, 0.4963, 0.6752], ["O", 0.7547, 0.6195, 0.5308], ["Zr", 0.556, 0.3047, 0.4524], ["O", 0.8572, 0.3905, 0.6094], ["O", 0.5146, 0.7345, 0.8724], ["O", 0.9351, 0.0753, 0.9533], ["O", 0.788, 0.038, 0.4677], ["O", 0.2672, 0.086, 0.7559], ["O", 0.5688, 0.6077, 0.0564], ["Zr", 0.9159, 0.6784, 0.0995], ["O", 0.496, 0.8132, 0.1229], ["Zr", 0.6041, 0.878, 0.8077], ["Zr", 0.8169, 0.9552, 0.3143], ["O", 0.8824, 0.0497, 0.1734], ["O", 0.1011, 0.898, 0.8697], ["O", 0.9908, 0.4903, 0.8094], ["Zr", 0.1788, 0.5629, 0.1494], ["Zr", 0.044, 0.1201, 0.1069], ["Zr", 0.634, 0.744, 0.5666], ["Zr", 0.5739, 0.7978, 0.2913], ["O", 0.2119, 0.1316, 0.3293], ["Zr", 0.2496, 0.2786, 0.9864], ["O", 0.9293, 0.8429, 0.0115], ["O", 0.679, 0.9401, 0.1913], ["Al", 0.7617, 0.3115, 0.0053], ["Zr", 0.3933, 0.4111, 0.2608], ["Zr", 0.2774, 0.4966, 0.531], ["O", 0.4038, 0.2519, 0.8975], ["O", 0.3477, 0.2954, 0.1368], ["O", 0.4963, 0.8041, 0.4468], ["O", 0.4191, 0.4401, 0.4435], ["Al", 0.5328, 0.9625, 0.1193], ["O", 0.9639, 0.2425, 0.452], ["O", 0.2071, 0.4352, 0.3069], ["O", 0.369, 0.2463, 0.641], ["Zr", 0.7905, 0.9947, 0.0267], ["O", 0.5683, 0.3962, 0.2645], ["Al", 0.8568, 0.353, 0.4603], ["O", 0.1757, 0.35, 0.5358], ["O", 0.8051, 0.6051, 0.2236], ["Al", 0.6901, 0.0572, 0.5801], ["O", 0.4568, 0.9813, 0.2592], ["O", 0.3085, 0.6383, 0.8673], ["O", 0.5825, 0.3568, 0.6259], ["Zr", 0.6572, 0.591, 0.8965], ["Zr", 0.8818, 0.5529, 0.6902], ["Zr", 0.1834, 0.2327, 0.6804], ["Al", 0.4231, 0.6227, 0.7654], ["O", 0.775, 0.9265, 0.8512], ["O", 0.586, 0.6333, 0.2864], ["O", 0.431, 0.2323, 0.342], ["O", 0.0192, 0.189, 0.7223], ["Zr", 0.738, 0.3166, 0.7161], ["O", 0.249, 0.6665, 0.4868], ["O", 0.1314, 0.116, 0.538], ["Zr", 0.2618, 0.9164, 0.8007], ["Zr", 0.4127, 0.691, 0.0275], ["O", 0.5633, 0.134, 0.5379], ["O", 0.2645, 0.7199, 0.118], ["O", 0.0053, 0.5146, 0.1424], ["O", 0.7409, 0.4908, 0.7709], ["Zr", 0.8643, 0.6475, 0.3977], ["Al", 0.9357, 0.4011, 0.2106], ["O", 0.1629, 0.5679, 0.6708], ["O", 0.2083, 0.8221, 0.6585], ["O", 0.8105, 0.3573, 0.1451], ["O", 0.1024, 0.9493, 0.1537], ["O", 0.0723, 0.2384, 0.9684], ["Zr", 0.6634, 0.5067, 0.1725], ["O", 0.9586, 0.9521, 0.6666], ["Al", 0.965, 0.2014, 0.8649], ["O", 0.6101, 0.2836, 0.8354], ["Zr", 0.4318, 0.0801, 0.6441], ["O", 0.3063, 0.8658, 0.9611], ["O", 0.9656, 0.7177, 0.7256], ["Zr", 0.0672, 0.8548, 0.3077], ["O", 0.6878, 0.7256, 0.741], ["O", 0.7105, 0.1637, 0.0185], ["O", 0.2208, 0.1284, 0.088], ["O", 0.7872, 0.1493, 0.657], ["O", 0.3494, 0.9992, 0.5139], ["Zr", 0.9459, 0.0862, 0.5596], ["O", 0.72, 0.3044, 0.4319], ["O", 0.2067, 0.8812, 0.4106], ["Zr", 0.0881, 0.7056, 0.5888], ["O", 0.9977, 0.7581, 0.4411], ["Zr", 0.5527, 0.1483, 0.9324], ["O", 0.9086, 0.4525, 0.3569], ["O", 0.365, 0.5406, 0.149], ["O", 0.5502, 0.06, 0.7795], ["O", 0.8414, 0.2899, 0.8741], ["O", 0.6725, 0.4356, 0.9993], ["Zr", 0.1183, 0.2766, 0.3806], ["Zr", 0.4602, 0.3599, 0.7584], ["Zr", 0.936, 0.8645, 0.817], ["Zr", 0.1493, 0.5306, 0.85], ["O", 0.8021, 0.6489, 0.9737], ["Al", 0.2161, 0.0292, 0.4466], ["O", 0.9722, 0.5761, 0.5377], ["O", 0.5091, 0.5108, 0.8341], ["O", 0.4159, 0.9019, 0.7093], ["O", 0.1993, 0.449, 0.0119], ["O", 0.6447, 0.9168, 0.6261], ["O", 0.8916, 0.8071, 0.252], ["Zr", 0.363, 0.1261, 0.2205], ["Zr", 0.3492, 0.8114, 0.5412], ["O", 0.607, 0.9618, 0.9769], ["O", 0.0789, 0.7153, 0.1971], ["Zr", 0.1436, 0.8211, 0.0331], ["O", 0.4676, 0.0992, 0.0759], ["O", 0.0309, 0.2714, 0.218]]}, "run_times": ["r²SCAN and HSE06 on the channel's crystal in our DFT code (8 atoms): 44 s on 16 vCPUs (Intel Xeon).", "melt, quench and vibrations of the glass with PET-MAD, 6 runs (116 atoms): 927 to 3,151 s each on 4 vCPUs (AMD EPYC, Intel Xeon).", "r²SCAN relaxation of the glass in our DFT code, 6 runs (116 atoms): 116 to 660 s each on 16 vCPUs (AMD EPYC, Intel Xeon).", "levels of the glass in our DFT code, once with HSE06 and twice with dielectric-dependent PBE0, 6 runs (116 atoms): 345 to 671 s each on 16 vCPUs (AMD EPYC, Intel Xeon).", "melt and quench of the insulator on the channel with PET-MAD, 10 runs (220 atoms): 418 to 1,483 s each on 16 vCPUs (AMD EPYC, Intel Xeon).", "r²SCAN relaxation of the stack in our DFT code, 10 runs (220 atoms): 241 to 523 s each on 16 vCPUs (Intel Xeon)."]}